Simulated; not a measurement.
{"formula": "HfFe4Ag", "space_group": "F-43m", "property": "orbital make-up of the electronic states", "method": {"name": "r²SCAN, with Löwdin's projections of the states", "program": "our DFT code", "known_error": "In our tests on 61 crystals, our DFT code and VASP agreed within 0.05 eV on a centre and 1 point on a share nine times in ten, but another choice of orbitals often changes a share by 10 to 60% of itself, and typically moves a centre by 0.1 eV, or by 0.3 for an early metal's d and 0.7 for a metal's p."}, "notes": ["Our DFT code projects the states on free atoms' orbitals, made orthogonal by Löwdin's method, and our own script averages over energy, so counts and shares are approximate.", "A shell's centre is the mean energy of the middle 80% of its filled states, over all its element's atoms, and its marks are the means around their 10% and 90% points. Its count includes its share of the bonds, so a formally empty shell has one too.", "Energies are from the Fermi level, and states are counted down to −12 eV, or −17 for Hf 5d. A shell may have gaps between its marks, so its centre is a mean and needn't be a level. Weight in a distant band can pull a mark far out, and the centre too.", "Densities of states are of both spins, and are converged to about 5%, except beside narrow peaks and in dips. Those at the Fermi level are averaged over about 0.1 eV, so beside a steep edge they take in its tail.", "The rest of the states lies in shells that aren't named, such as most elements' outer s, or in no orbital, as between the atoms. Most metals' empty p shells aren't projected on, so their neighbours' counts and shares take in part of that weight.", "These states are calculated without spin–orbit coupling, which would split Hf 5d.", "The remaining notes are on the crystal's structure and ground state.", "r²SCAN puts the magnetic metals Cr, Fe and Co too low in energy beside many of their compounds, so one that has been made can seem unstable, most of all where that element is among its competing phases.", "r²SCAN can give a metal moments that are too large, or that the real one lacks, and can choose the wrong order."], "values": {"filled_shells": {"Hf 5d": {"electrons_per_atom": 3.3, "centre_eV": -2.41, "lower_mark_eV": -5.4, "upper_mark_eV": -0.6}, "Fe 3d": {"electrons_per_atom": 6.8, "centre_eV": -2.48, "lower_mark_eV": -4.4, "upper_mark_eV": -0.9}, "Ag 4d": {"electrons_per_atom": 9.7, "centre_eV": -5.33, "lower_mark_eV": -5.9, "upper_mark_eV": -3.4}}, "states_at_the_fermi_level_per_eV_per_atom": 0.32, "mean_states_per_eV_per_atom_in_ranges_from_the_fermi_level": {"−1.5 to 0 eV": 1.05, "−0.3 to 0 eV": 0.49, "0 to 0.3 eV": 0.56, "0 to 1.5 eV": 0.68}, "shares_at_the_fermi_level_percent": {"Fe 3d": 48, "Hf 5d": 21, "Ag 4d": 2, "the rest": 29}, "states_at_the_fermi_level_per_eV_per_atom_of_its_element": {"Hf 5d": 0.4, "Fe 3d": 0.23, "Ag 4d": 0.04}}, "structure": {"cell": {"a": 6.966}, "sites": [["Hf", "4a", 0, 0, 0], ["Fe", "16e", 0.6263, 0.6263, 0.6263], ["Ag", "4c", 0.25, 0.25, 0.25]], "relaxed_in": "r²SCAN", "starting_structure": "a calculated one from the Alexandria database"}, "ground_state": {"method": "r²SCAN", "program": "our DFT code", "energy_above_hull_meV_per_atom": 131, "magnetic_order": "ferrimagnetic"}, "notes_on_the_results": {"notes": ["Within 1.5 eV of the Fermi level the density of states, per eV and atom and averaged over about 0.1 eV, is highest (1.85) at the lower end of that range. Within 1.5 eV of the Fermi level it is lowest (0.31) at +0.65 eV."]}, "run_times": {"this_property": ["Our DFT code, r²SCAN single point with density of states (6 atoms, 9×9×9 k-mesh, 16×16×16 k-mesh for the density of states, spin-polarised): 1.8 min on 4 vCPUs (Intel Xeon)."]}}